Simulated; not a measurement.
{"formula": "Ba3AlS4Br", "space_group": "Pnma", "property": "band gap", "method": {"name": "HSE06, without phonons or spin–orbit coupling, but for the values that name the coupling", "program": "dft", "known_error": "In our tests on crystals other than halides to which it gave 4 to 6 eV, HSE06 missed 14 measured band gaps by 0.4 eV on average, nearly always too narrow, and 28 edges of absorption by as much, either way."}, "notes": ["Coordinates of k are in the reciprocal axes of the conventional cell."], "structure": {"cell": {"a": 12.35, "b": 9.621, "c": 8.473}, "sites": [["Ba", "4c", 0.0261, 0.25, 0.0864], ["Ba", "8d", 0.164, 0.0213, 0.5897], ["Al", "4c", 0.3945, 0.25, 0.8102], ["S", "4c", 0.2167, 0.25, 0.8621], ["S", "4c", 0.4915, 0.25, 0.0338], ["S", "8d", 0.0714, 0.5514, 0.1881], ["Br", "4c", 0.2673, 0.25, 0.33]], "relaxed_in": "r²SCAN+rVV10", "starting_structure": "a measured one from the Crystallography Open Database"}, "values": {"band_gap_eV": 4.12, "gap_type": "indirect", "valence_top_at": "zone-boundary point k = (0.5, 0, 0.5)", "conduction_bottom_at": "Γ", "least_direct_gap_eV": 4.22, "least_direct_gap_at": "Γ", "band_gap_with_spin_orbit_eV": 4.12}, "ground_state": {"method": "r²SCAN+rVV10", "program": "dft", "energy_above_hull_meV_per_atom": 0, "band_gap_eV": 3.51, "magnetic_order": "none"}, "notes_on_the_results": {"notes": ["Spin–orbit coupling doesn't change the gap in r²SCAN on this structure, and so is taken not to change HSE06's."]}, "run_times": {"this_property": ["HSE06 single point with band energies (36 atoms, 4 k-points, bands at 5 k-points): 28 s on 32 vCPUs (AMD EPYC).", "r²SCAN single point (36 atoms, 12 k-points): 23 s on 4 vCPUs (AMD EPYC).", "r²SCAN single point (36 atoms, 54 k-points): 16 s on 16 vCPUs (AMD EPYC).", "r²SCAN single point with band energies, 3 runs (36 atoms, 12 k-points): from 11 s (bands at 7 k-points) to 31 s (bands at 48 k-points) on 16 vCPUs (AMD EPYC), summing to 64 s.", "r²SCAN+SOC single point with band energies (36 atoms, 12 k-points, with a search for the band edges over many further k-points): 67 s on 16 vCPUs (AMD EPYC).", "Together these used 56 vCPU-minutes.", "Of these, the runs added for a study of the band edges with spin–orbit coupling (methods run: r²SCAN, r²SCAN+SOC) used 41 vCPU-minutes.", "A calculation may also rest on runs that weren't added for it."]}}